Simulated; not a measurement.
{"formula": "NaTl3In2Cl6", "space_group": "C2/m", "property": "relaxed structure and formation energy", "method": {"name": "r²SCAN+rVV10", "program": "our DFT code"}, "notes": ["A learned potential took the relaxation's first steps, and DFT finished it. No distortion of lower symmetry was looked for, except any that an order of spins or orbitals brings, so the crystal may be unstable against one.", "The values with spin–orbit coupling rest on a further run, with no atom moved. All the others leave it out. In our tests on six compounds, our DFT code and VASP differed by 0.01 eV per atom on average in the coupling's effect on the formation energy.", "The hull is built from a list of measured and predicted phases of these elements, in the same method. Most of those were relaxed by a learned potential and then loosely by DFT, which in a few left the potential's cell as it was.", "Without spin–orbit coupling, which lowers free atoms of Tl, Pb, Bi and Po, the cohesive energy is too high.", "A label such as Tl1 counts that element's sites, in the structure's order.", "The formation energy is relative to bcc Na, hcp Tl, fcc In and Cl₂ molecules.", "Our list of phases has no other structure of this formula, so none was compared.", "Without spin–orbit coupling, the gap in r²SCAN+rVV10 of a halide of Tl or Pb is typically about 10% too narrow.", "With spin–orbit coupling a gap in r²SCAN+rVV10 is usually too narrow, so it needn't be nearer the real one than the gap without."], "values": {"formation_energy_eV_per_atom": -1.249, "energy_above_hull_meV_per_atom": 66, "cohesive_energy_eV_per_atom": 3.03, "band_gap_eV": 1.89, "gap_is_direct": false, "least_direct_gap_eV": 1.94, "density_g_per_cm3": 5.17, "volume_Å3_per_atom": 28.88, "magnetic_order": "none", "formation_energy_with_spin_orbit_eV_per_atom": -1.204, "band_gap_with_spin_orbit_eV": 1.79, "least_direct_gap_with_spin_orbit_eV": 1.79, "dimensions_of_bonding": 3, "is_polar": false, "nearest_neighbours_Å": {"Na–Cl": 2.74, "Tl–Cl": 2.98, "In–Cl": 3.0}, "neighbours": {"Na": "6 Cl (4 at 2.74 and 2 at 3.00 Å) [NaCl₆ octahedron]", "Tl1": "6 Cl (2 at 3.20 and 4 at 3.35 Å) and 2 Tl at 3.74 Å [TlCl₆ octahedron, angles 70 to 110°]", "Tl2": "6 Cl (2 at 2.98, 2 at 3.12 and 2 at 3.29 Å) and 1 Tl at 3.74 Å [TlCl₆ octahedron, uneven bonds, angles 81 to 113°]", "In": "6 Cl (2 at 3.00, 2 at 3.09 and 2 at 3.31 Å) and 1 In at 3.63 Å [InCl₆ octahedron, uneven bonds, angles 81 to 113°]", "Cl1": "3 Tl (2 at 2.98 and 1 at 3.20 Å), 1 Na at 3.00 Å and 2 In at 3.31 Å", "Cl2": "1 Na at 2.74 Å, 2 In at 3.00 and 3.09 Å and 3 Tl (1 at 3.12, 1 at 3.29 and 1 at 3.35 Å)"}, "lowest_mixture_of_other_formulas": [{"formula": "Tl3InCl6", "space_group": "P4_2/m", "share_of_atoms": 0.556, "formation_energy_eV_per_atom": -1.358, "structure_is_by_analogy": true}, {"formula": "NaCl", "space_group": "Fm-3m", "share_of_atoms": 0.167, "formation_energy_eV_per_atom": -2.147, "structure_is_from": "the Materials Project"}, {"formula": "TlCl", "space_group": "Pm-3m", "share_of_atoms": 0.167, "formation_energy_eV_per_atom": -1.214, "structure_is_from": "the Materials Project"}, {"formula": "In", "share_of_atoms": 0.111}], "energy_above_that_mixture_meV_per_atom": 66}, "structure": {"cell": {"a": 7.928, "b": 12, "c": 7.546, "beta": 105.09}, "sites": [["Na", "2a", 0, 0, 0], ["Tl", "2d", 0, 0.5, 0.5], ["Tl", "4h", 0, 0.1887, 0.5], ["In", "4g", 0, 0.3488, 0], ["Cl", "4i", 0.2001, 0, 0.7134], ["Cl", "8j", 0.2107, 0.1598, 0.2061]], "relaxed_in": "r²SCAN+rVV10", "before_relaxation": {"source": "a calculated one from the Alexandria database", "space_group": "C2/m", "cell": {"a": 7.843, "b": 13.436, "c": 7.743, "beta": 109.38}, "sites": [["Na", "2a", 0, 0, 0], ["Tl", "2d", 0, 0.5, 0.5], ["Tl", "4h", 0, 0.1682, 0.5], ["In", "4g", 0, 0.3328, 0], ["Cl", "4i", 0.2264, 0, 0.7521], ["Cl", "8j", 0.2279, 0.1539, 0.227]]}}, "notes_on_the_results": {"notes": ["Through its 6 Cl, Na shares edges with 6 Tl and 6 In, and corners with 6 Tl. Through its 6 Cl, each Tl shares edges with 2 Na, 6 Tl and 4 In, and corners with 2 Na and 4 In. Through its 6 Cl, In shares edges with 3 Na, 6 Tl and 3 In, and corners with 6 Tl.", "No moments survive from a start with parallel spins.", "The band gap is indirect, from a point near k = (0.19, 0.04, 0.27) to Γ. The least direct gap lies at Γ. Here k is in the reciprocal axes of the conventional cell."], "on_the_method": {"known_error": "On compounds with a large volume per atom in our tests, it missed measured formation enthalpies by 0.06 eV per atom and volumes by 1.7% on average. Its competing phases and elements may have used any of our builds. Put on one zero, their energies agreed within 0.13 meV per atom in nine of ten, but about one magnetic run in fifty ended in another state."}}, "run_times": {"relaxation_and_ground_state": ["The learned potential PET-MAD, first guess at the structure, which DFT may not use (12 atoms): 18 s on 4 vCPUs (AMD EPYC).", "Our DFT code, r²SCAN+rVV10 single point, 2 runs (12 atoms, 3×3×3 k-mesh): 7 s and 14 s (spin-polarised) on 4 vCPUs (Intel Xeon).", "Our DFT code, r²SCAN+rVV10 relaxation, 3 runs (12 atoms): from 10 s (108 k-points, 2 steps) to 12 s (24 k-points, 6 steps) on 16 vCPUs, summing to 33 s.", "Our DFT code, r²SCAN+rVV10 single point with band energies, 2 runs (12 atoms, 24 k-points): 4 s (bands at 30 k-points) and 9 s (bands at 77 k-points) on 16 vCPUs.", "Our DFT code, r²SCAN+rVV10 single point with band energies (12 atoms, 24 k-points, bands at 17 k-points): 10 s on 4 vCPUs (Intel Xeon).", "Our DFT code, r²SCAN+rVV10+SOC single point with band energies, 2 runs (12 atoms, 3×3×3 k-mesh): 12 s (bands at 11 k-points) and 17 s (with a search for the band edges over many further k-points) on 16 vCPUs (Intel Xeon).", "Together these used 23 vCPU-minutes."]}}